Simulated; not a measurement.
{"formula": "Ba3Sr2InAl5", "space_group": "P-6m2", "property": "orbital make-up of the electronic states", "method": {"name": "r²SCAN, with Löwdin's projections of the states", "program": "our DFT code", "known_error": "In our tests on 61 crystals, our DFT code and VASP agreed within 0.05 eV on a centre and 1 point on a share nine times in ten, but another choice of orbitals often changes a share by 10 to 60% of itself, and typically moves a centre by 0.1 eV, or by 0.3 for an early metal's d and 0.7 for a metal's p."}, "notes": ["Our DFT code projects the states on free atoms' orbitals, made orthogonal by Löwdin's method, and our own script averages over energy, so counts and shares are approximate.", "A shell's centre is the mean energy of the middle 80% of its filled states, over all its element's atoms, and its marks are the means around their 10% and 90% points. Its count includes its share of the bonds, so a formally empty shell has one too.", "Energies are from the Fermi level, and states are counted down to −17 eV. A shell may have gaps between its marks, so its centre is a mean and needn't be a level. Weight in a distant band can pull a mark far out, and the centre too.", "Densities of states are of both spins, and are converged to about 5%, except beside narrow peaks and in dips. Those at the Fermi level are averaged over about 0.1 eV, so beside a steep edge they take in its tail.", "The rest of the states lies in shells that aren't named, such as most elements' outer s, or in no orbital, as between the atoms. Most metals' empty p shells aren't projected on, so their neighbours' counts and shares take in part of that weight.", "The empty d shells of Ba and Sr are projected on for the shares, and not for the counts.", "The d shells of Ba and Sr are wide enough to take in part of the neighbours' states, so their weight at the Fermi level can be too high.", "These states are calculated without spin–orbit coupling, which would split Ba 5p and In 5p."], "caution": "The crystal's structure or ground state is in some doubt; see the notes after the results.", "values": {"filled_shells": {"Ba 5p": {"electrons_per_atom": 5.9, "centre_eV": -13.75, "lower_mark_eV": -14.0, "upper_mark_eV": -13.3}, "In 5s": {"electrons_per_atom": 1.7, "centre_eV": -4.79, "lower_mark_eV": -5.2, "upper_mark_eV": -4.0}, "In 5p": {"electrons_per_atom": 3.2, "centre_eV": -0.68, "lower_mark_eV": -2.2, "upper_mark_eV": -0.1}, "Al 3p": {"electrons_per_atom": 2.6, "centre_eV": -2.21, "lower_mark_eV": -6.4, "upper_mark_eV": -0.5}}, "states_at_the_fermi_level_per_eV_per_atom": 0.6, "mean_states_per_eV_per_atom_in_ranges_from_the_fermi_level": {"−1.5 to 0 eV": 0.73, "−0.3 to 0 eV": 0.6, "0 to 0.3 eV": 0.5, "0 to 1.5 eV": 0.5}, "shares_at_the_fermi_level_percent": {"Ba 5d": 29, "Al 3p": 28, "In 5p": 23, "Sr 4d": 13, "the rest": 7}, "states_at_the_fermi_level_per_eV_per_atom_of_its_element": {"Ba 5d": 0.63, "Sr 4d": 0.42, "In 5s": 0.005, "In 5p": 1.53, "Al 3p": 0.37}}, "structure": {"cell": {"a": 6.053, "c": 11.076}, "sites": [["Ba", "1a", 0, 0, 0], ["Ba", "2h", "1/3", "2/3", 0.3311], ["Sr", "2i", "2/3", "1/3", 0.2028], ["In", "1c", "1/3", "2/3", 0], ["Al", "2g", 0, 0, 0.3217], ["Al", "3k", 0.8213, 0.1787, 0.5]], "relaxed_in": "r²SCAN", "starting_structure": "a calculated one from the Open Quantum Materials Database"}, "ground_state": {"method": "r²SCAN", "program": "our DFT code", "energy_above_hull_meV_per_atom": 30, "magnetic_order": "antiferromagnetic", "kind_of_order_is_decided_in_this_method": false}, "notes_on_the_results": {"notes": ["Within 1.5 eV of the Fermi level the density of states, per eV and atom and averaged over about 0.1 eV, is highest (0.96) at −1.15 eV. It stays above half of that from −1.48 to +0.13 eV. Within 1.5 eV of the Fermi level it is lowest (0.29) at +0.40 eV.", "The remaining notes are on the crystal's structure and ground state.", "The magnetic order is undecided, since the lowest states are too close to rank with confidence. Only some starts reach its moments, and DFT often gives such a metal moments that the real one lacks, so this one's may not be real."]}, "run_times": {"this_property": ["Our DFT code, r²SCAN single point with density of states, 4 runs (22 atoms, 147 k-points, 507-point k-mesh for the density of states, spin-polarised): 73 s to 7.7 min each on 16 vCPUs, summing to 15 min.", "Of these, the runs added for the analysis of the shells (methods run: r²SCAN) used 2.5 vCPU-hours.", "Of these, the runs added for the analysis of the Fermi level (methods run: r²SCAN) used 94 vCPU-minutes.", "A calculation may also rest on runs that weren't added for it."]}}